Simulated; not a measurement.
{"material": "amorphous Ge₆₇Ta₁₆Ti₁₀Al₇ oxide", "family": "optical oxide films and glasses", "design": {"base": "Ge", "second": "Al", "second_percent": 7, "third": "Ti", "third_percent": 10, "fourth": "Ta", "fourth_percent": 16}, "nominal_atomic_percent": {"Al": 2.3, "Ge": 22.0, "O": 67.16, "Ta": 5.25, "Ti": 3.28}, "method": "One cell of this glass, which learned potentials quenched from the melt and DFT then relaxed. One cell's values scatter about the glass's. Springs kept the hot anions from pairing. So fast a quench leaves more disorder than a real glass has, and the composition may really crystallise or unmix. VASP then calculated the cells in r²SCAN+rVV10 at one k-point, without spin. A cell counts as relaxed if no force is over 0.15 eV/Å. A learned potential proposes how the ions follow a strain or a field, and directions in which it slides are pinned. That can leave one cell's modulus a fifth too high. The moduli are Voigt's averages, an upper bound. Neighbours are counted within 1.32 times the cation's usual distance to its three nearest anions, and their means are over the cations. The mean bond length averages each kind of bond's median. The formation energy is from the elements' crystals and molecules, whose runs had their own cutoff and k-meshes, with no correction. The electrons' responses are plain r²SCAN's. The spectrum is of independent electrons on a finer mesh, with the empty bands raised by HSE06's shift. Tauc's line is fitted where α is 30,000 to 200,000 per cm, and no gap is given where it ends well below the cells' lowest transitions. The index is at 633 nm, from ε∞ in a finite field, with that spectrum's dispersion.", "check_against_measurements": {"summary": "Against measurements on dense films and bulk glasses of oxides and oxynitrides, this method's mean error, and its root-mean-square error in a change, were: density 1% low and 5% (45 cases); Young's modulus 18% low and 21% (29 cases); index 1% high and 3% (34 cases); dielectric constant κ 3% low and 37% (76 cases); Tauc gap 13% low and 23% (31 cases, and 1 with no value). Over amorphous materials of all sorts, they were 1% high and 2% for 50 bond lengths, and 1% high and 13% for 53 coordination numbers. No formation energy or thermal conductivity was compared.", "properties": {"density": {"bar": "met", "least_change_taken_as_resolved": "12%"}, "Young's modulus": {"bar": "missed, with an error in a change of 21% (23% among films), against a bar of 11% and 64% for predicting no change", "least_change_taken_as_resolved": "26%"}, "refractive index": {"bar": "missed, with an error in a change of 4.1% among films, against a bar of 3.5% and 19% for predicting no change", "least_change_taken_as_resolved": "7%"}, "dielectric constant κ": {"bar": "missed, with an error in a change of 37% (45% among films), against a bar of 15% and 90% for predicting no change", "least_change_taken_as_resolved": "57%"}, "Tauc gap": {"bar": "missed, with an error in a change of 23%, against a bar of 9% and 39% for predicting no change", "least_change_taken_as_resolved": "26%"}, "mean bond length": {"bar": "missed, with an error in a change of 2.7% among films, against a bar of 2% and 22% for predicting no change", "least_change_taken_as_resolved": "4%"}, "mean coordination number": {"bar": "missed, with an error in a change of 13% (15% among films), against a bar of 10% and 69% for predicting no change", "least_change_taken_as_resolved": "17%"}}}, "atoms_in_the_cell": {"Al": 2, "Ge": 22, "O": 68, "Ta": 6, "Ti": 3}, "density_g_per_cm3": 4.593, "youngs_modulus_gpa": 68.677, "mean_coordination": 4.515, "mean_bond_length_angstrom": 1.806, "formation_energy_ev_per_atom": -2.195, "bulk_modulus_gpa": 45.972, "shear_modulus_gpa": 27.448, "failures": [], "structure_from_the_learned_potential": {"cubic_cell_side_angstrom": 11.291, "positions_angstrom": {"Al": [[8.762, 3.817, 5.329], [5.338, 3.265, 7.008]], "Ge": [[2.378, 1.493, 3.031], [8.471, 7.838, 9.01], [2.105, 8.947, 10.782], [3.052, 4.36, 1.835], [2.543, 4.887, 7.209], [0.237, 4.977, 0.186], [5.158, 2.406, 1.131], [0.08, 7.225, 9.288], [7.562, 8.76, 6.09], [6.499, 6.261, 4.288], [10.875, 5.812, 6.517], [8.412, 11.095, 1.216], [6.682, 3.986, 10.54], [11.198, 1.246, 8.956], [5.028, 9.175, 7.886], [6.282, 3.234, 4.065], [7.771, 4.806, 7.767], [3.835, 5.761, 4.276], [6.98, 6.501, 1.047], [2.664, 1.856, 8.18], [6.759, 10.295, 10.117], [11.071, 2.253, 4.225]], "O": [[6.132, 4.85, 7.115], [2.916, 5.823, 2.777], [9.646, 1.852, 8.691], [7.804, 3.646, 9.226], [6.071, 2.299, 2.601], [10.478, 3.631, 5.052], [0.666, 5.743, 9.948], [1.279, 8.471, 9.034], [7.489, 4.703, 4.37], [5.369, 2.648, 5.4], [0.146, 10.963, 8.226], [3.244, 7.622, 10.623], [1.005, 2.368, 8.167], [1.473, 1.233, 1.506], [1.427, 1.8, 4.474], [3.319, 0.058, 3.397], [5.689, 6.939, 11.258], [3.477, 3.291, 7.418], [0.657, 8.369, 0.307], [8.358, 9.832, 4.994], [6.294, 2.377, 11.093], [9.922, 7.862, 10.078], [7.424, 8.692, 10.086], [7.74, 0.137, 9.281], [8.042, 0.103, 2.882], [0.852, 10.157, 3.345], [3.219, 5.87, 8.439], [10.239, 0.782, 4.802], [5.207, 10.227, 9.294], [10.604, 3.528, 11.208], [9.186, 5.291, 6.462], [0.808, 4.776, 7.22], [7.556, 7.187, 5.363], [9.273, 1.178, 0.563], [3.21, 3.015, 2.955], [4.93, 6.972, 4.874], [10.708, 2.488, 2.55], [2.353, 8.22, 3.756], [0.163, 6.734, 5.152], [7.862, 0.651, 6.533], [4.49, 4.053, 0.908], [5.452, 7.563, 8.478], [0.897, 9.356, 6.082], [8.545, 8.751, 7.539], [2.663, 9.985, 0.931], [3.376, 9.081, 7.438], [5.938, 2.067, 8.117], [2.795, 5.19, 5.519], [2.373, 10.455, 9.84], [9.586, 9.825, 1.019], [1.722, 4.236, 0.754], [10.67, 7.071, 7.718], [2.693, 0.344, 7.31], [0.548, 1.069, 10.614], [7.956, 2.356, 4.435], [3.153, 1.728, 9.841], [10.775, 6.121, 1.197], [6.026, 9.512, 6.511], [6.499, 6.883, 2.662], [8.135, 3.222, 6.876], [8.007, 6.172, 8.881], [7.373, 4.837, 0.619], [8.447, 7.41, 1.002], [4.002, 1.121, 0.902], [5.327, 4.794, 9.767], [5.214, 4.755, 3.733], [10.589, 8.146, 3.018], [6.829, 10.764, 0.507]], "Ta": [[4.56, 6.542, 9.746], [0.619, 8.434, 4.389], [7.782, 1.636, 8.126], [1.705, 10.01, 7.689], [8.44, 0.437, 4.7], [10.214, 8.017, 1.161]], "Ti": [[2.527, 0.625, 11.166], [10.865, 1.972, 0.813], [2.484, 9.871, 2.777]]}}, "structure_relaxed_by_dft": {"cubic_cell_side_angstrom": 11.279, "positions_angstrom": {"Al": [[8.75, 3.807, 5.305], [5.325, 3.252, 6.978]], "Ge": [[2.407, 1.481, 3.051], [8.468, 7.816, 9.002], [2.109, 8.947, 10.774], [3.045, 4.339, 1.84], [2.531, 4.888, 7.198], [0.23, 4.953, 0.192], [5.147, 2.392, 1.117], [0.099, 7.202, 9.3], [7.58, 8.742, 6.069], [6.47, 6.241, 4.283], [10.843, 5.793, 6.512], [8.402, 11.083, 1.211], [6.659, 3.982, 10.513], [11.181, 1.274, 8.97], [5.024, 9.172, 7.83], [6.283, 3.222, 4.054], [7.749, 4.804, 7.737], [3.805, 5.805, 4.272], [6.962, 6.486, 1.04], [2.681, 1.867, 8.207], [6.754, 10.29, 10.095], [11.086, 2.272, 4.24]], "O": [[6.11, 4.844, 7.058], [2.899, 5.821, 2.757], [9.637, 1.888, 8.663], [7.786, 3.642, 9.197], [6.096, 2.312, 2.572], [10.477, 3.655, 5.062], [0.726, 5.73, 9.966], [1.274, 8.473, 9.02], [7.491, 4.685, 4.332], [5.368, 2.604, 5.379], [0.14, 10.982, 8.229], [3.264, 7.642, 10.594], [1.022, 2.399, 8.205], [1.473, 1.218, 1.539], [1.456, 1.808, 4.497], [3.345, 0.04, 3.432], [5.685, 6.942, 11.227], [3.477, 3.297, 7.409], [0.663, 8.339, 0.297], [8.438, 9.799, 4.998], [6.276, 2.361, 11.056], [9.914, 7.818, 10.09], [7.425, 8.689, 10.076], [7.767, 0.151, 9.294], [8.05, 0.069, 2.885], [0.882, 10.16, 3.349], [3.191, 5.894, 8.42], [10.259, 0.799, 4.823], [5.215, 10.231, 9.24], [10.578, 3.509, 11.172], [9.149, 5.28, 6.453], [0.793, 4.769, 7.228], [7.553, 7.167, 5.34], [9.278, 1.188, 0.589], [3.257, 2.998, 2.964], [4.908, 7.017, 4.859], [10.718, 2.523, 2.566], [2.339, 8.204, 3.797], [0.125, 6.746, 5.158], [7.855, 0.621, 6.529], [4.478, 4.048, 0.889], [5.456, 7.56, 8.431], [0.864, 9.355, 6.096], [8.549, 8.738, 7.531], [2.648, 9.977, 0.943], [3.366, 9.087, 7.392], [5.916, 2.052, 8.096], [2.76, 5.205, 5.506], [2.372, 10.462, 9.83], [9.586, 9.825, 0.978], [1.676, 4.157, 0.804], [10.63, 7.022, 7.749], [2.698, 0.356, 7.33], [0.553, 1.069, 10.626], [7.969, 2.335, 4.419], [3.165, 1.74, 9.871], [10.746, 6.103, 1.196], [6.03, 9.499, 6.449], [6.458, 6.866, 2.65], [8.101, 3.204, 6.841], [7.959, 6.161, 8.873], [7.374, 4.829, 0.597], [8.422, 7.411, 1.012], [3.989, 1.1, 0.944], [5.307, 4.78, 9.717], [5.194, 4.767, 3.792], [10.569, 8.154, 3.002], [6.81, 10.76, 0.507]], "Ta": [[4.562, 6.544, 9.711], [0.586, 8.449, 4.4], [7.767, 1.639, 8.11], [1.692, 10.012, 7.695], [8.46, 0.427, 4.7], [10.197, 8.007, 1.145]], "Ti": [[2.51, 0.626, 11.178], [10.869, 1.982, 0.835], [2.517, 9.839, 2.804]]}}, "run_times": ["melt and quench on the learned potential PET-MAD-S 1.6 (with VASP's single points, to correct its pressure), 6 runs (97 to 101 atoms): 5,868 to 7,641 s each on 4 vCPUs (Intel Xeon).", "r²SCAN+rVV10 relaxation in VASP, 6 runs (97 to 101 atoms): 1,033 to 4,757 s each on 16 vCPUs (AMD EPYC, Intel Xeon).", "r²SCAN response to a field in VASP, 4 runs (97 to 101 atoms): 1,451 to 3,905 s each on 16 vCPUs (AMD EPYC, Intel Xeon).", "r²SCAN response to a field in VASP (again, by damped steps, as the Born charges had missed their sum rule) (100 atoms): 2,806 s on 16 vCPUs (Intel Xeon).", "r²SCAN+rVV10 force constants in VASP, 4 runs (97 to 101 atoms): 945 to 2,093 s each on 16 vCPUs (AMD EPYC, Intel Xeon).", "r²SCAN+rVV10 elastic constants in VASP, 6 runs (97 to 101 atoms): 1,925 to 3,118 s each on 16 vCPUs (AMD EPYC, Intel Xeon).", "HSE06 levels in VASP, 4 runs (97 to 101 atoms): 328 to 445 s each on 16 vCPUs (AMD EPYC, Intel Xeon).", "r²SCAN optical spectrum in VASP, 4 runs (97 to 101 atoms): 662 to 2,069 s each on 16 vCPUs (AMD EPYC, Intel Xeon)."]}